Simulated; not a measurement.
{"formula": "InNbO4", "space_group": "Cmcm", "property": "electric field gradients and quadrupole couplings", "method": {"name": "r²SCAN", "program": "dft", "known_error": "In our tests on 74 crystals, 83 quadrupole couplings of various elements lay typically 10% from the measured ones, and within 25% four times in five, though small ones can be far off."}, "notes": ["The gradients are for atoms at rest. Vzz is the tensor's principal value of largest size. A coupling is the size of eQVzz/h, for the isotope's tabulated quadrupole moment Q (Stone, IAEA, INDC(NDS)-0833, 2021). A site's number counts its element's sites in the structure's order.", "Spin–orbit coupling is left out, which can move the gradients at and beside In. In our tests it moved some heavy elements' by next to nothing, and Bi's in Bi₂Se₃ by over half.", "The remaining notes are on the crystal's structure and ground state.", "In a wide-gap oxide of Ti, V, Nb, Ta, Mo or W, the gap in r²SCAN is typically 0 to 15% below the measured edge of absorption, by our tests."], "caution": "Some of these results are doubtful; see the notes after them.", "values": {"sites": {"In": {"Vzz_1e21_V_per_m2": 6.64, "asymmetry": 0.95, "Vzz_axis": "along a", "isotope": "115In", "quadrupole_coupling_size_MHz": 124, "highest_NQR_line_MHz": 19.0}, "Nb": {"Vzz_1e21_V_per_m2": 4.12, "asymmetry": 0.6, "isotope": "93Nb", "quadrupole_coupling_size_MHz": 31.9, "highest_NQR_line_MHz": 5.15}, "O1": {"Vzz_1e21_V_per_m2": 3.76, "asymmetry": 0.11, "isotope": "17O", "quadrupole_coupling_size_MHz": 2.33, "highest_NQR_line_MHz": 0.697}, "O2": {"Vzz_1e21_V_per_m2": -4.97, "asymmetry": 0.1, "isotope": "17O", "quadrupole_coupling_size_MHz": 3.07, "highest_NQR_line_MHz": 0.92}}}, "structure": {"cell": {"a": 6.006, "b": 8.875, "c": 6.652}, "sites": [["In", "4a", 0, 0, 0], ["Nb", "4c", 0, 0.3565, 0.25], ["O", "8f", 0, 0.2372, 0.0313], ["O", "8g", 0.2374, 0.978, 0.25]], "relaxed_in": "r²SCAN", "starting_structure": "a calculated one from the Alexandria database"}, "ground_state": {"method": "r²SCAN", "program": "dft", "energy_above_hull_meV_per_atom": 137, "magnetic_order": "none"}, "notes_on_the_results": {"notes": ["By Löwdin's projections, In's p orbital along the axis of Vzz holds 0.38 electrons, and the two across it 0.39 each on average. These counts move charge from anions to cations, so they compare only between sites with like neighbours, and to about 0.03 electron. In our tests an imbalance of under 0.2 electron followed the gradient poorly.", "Where the asymmetry is near 1, Vzz's sign and axis say little.", "The remaining notes are on the crystal's structure and ground state.", "The crystal lies 137 meV per atom above another structure of this formula, a measured one (COD 1524100) in space group P2/c."]}, "run_times": {"this_property": ["r²SCAN single point with electric field gradients (12 atoms, 216 k-points): 11 s on 4 vCPUs (AMD EPYC).", "r²SCAN single point (12 atoms, 216 k-points): 16 s on 4 vCPUs (AMD EPYC).", "Together these used 1.8 vCPU-minutes."]}}